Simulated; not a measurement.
{"formula": "TlBiCdTe3", "space_group": "P2_1/m", "property": "Bader charges", "method": {"name": "r²SCAN+rVV10, with Bader's analysis of the density", "program": "our DFT code", "known_error": "In our tests on over 100 crystals, our DFT code's and VASP's mean charges of an element differed by 0.01 e in the median, and by about 0.3 e at most, in perchlorates, where our DFT code's match a calculation with all the electrons."}, "notes": ["Sites are numbered by element in the order of the structure's list, and are given only where an element's atoms differ by 0.05 e or more.", "A Bader charge is not an oxidation state: in a salt it's usually smaller, and in an alloy it also counts how the atoms share the space.", "Our own script averages the atoms' charges, and gives any maximum of the density on a bond between two like atoms of a non-metal or metalloid to those atoms.", "The values leave out spin–orbit coupling.", "The remaining notes are on the crystal's structure and ground state.", "The ground state's two gaps alone don't show whether spin–orbit coupling has inverted the bands.", "Without spin–orbit coupling, the gap in r²SCAN+rVV10 of a compound of Pb, Bi or Po can be far wider than the real one, as it is in PbTe and Bi₂Te₃.", "With spin–orbit coupling a gap in r²SCAN+rVV10 is usually too narrow, unless the bands are inverted, so it needn't be nearer the real one than the gap without."], "values": {"mean_charges_e": {"Tl": 0.49, "Bi": 0.81, "Cd": 0.53, "Te": -0.61}, "charges_of_unlike_sites_e": {"Te1": -0.61, "Te2": -0.59, "Te3": -0.64}, "mean_basin_volumes_Å3": {"Tl": 31.9, "Bi": 26.7, "Cd": 21.5, "Te": 41.7}}, "structure": {"cell": {"a": 9.148, "b": 4.541, "c": 10.222, "beta": 103.21}, "sites": [["Tl", "2e", 0.1963, 0.25, 0.239], ["Bi", "2e", 0.6711, 0.25, 0.1289], ["Cd", "2e", 0.0853, 0.25, 0.6051], ["Te", "2e", 0.0976, 0.25, 0.8835], ["Te", "2e", 0.5586, 0.25, 0.8312], ["Te", "2e", 0.7632, 0.25, 0.4727]], "relaxed_in": "r²SCAN+rVV10", "starting_structure": "a calculated one from the Alexandria database"}, "ground_state": {"method": "r²SCAN+rVV10", "program": "our DFT code", "energy_above_hull_meV_per_atom": 34, "magnetic_order": "none"}, "run_times": {"this_property": ["Our DFT code, r²SCAN+rVV10 single point with Bader charges (12 atoms, 96 k-points): 16 s on 16 vCPUs (Intel Xeon)."]}}